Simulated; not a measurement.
{"formula": "Rh2InSi", "space_group": "P4/mmm", "property": "Bader charges", "method": {"name": "r²SCAN, with Bader's analysis of the density", "program": "our DFT code", "known_error": "In our tests on over 100 crystals, our DFT code's and VASP's mean charges of an element differed by 0.01 e in the median, and by about 0.3 e at most, in perchlorates, where our DFT code's match a calculation with all the electrons."}, "notes": ["A Bader charge is not an oxidation state: in a salt it's usually smaller, and in an alloy it also counts how the atoms share the space.", "Our own script averages the atoms' charges, and gives any maximum of the density on a bond between two like atoms of a non-metal or metalloid to those atoms.", "Electrons between the atoms, as in an electride, count as an atom's unless the density has a maximum there."], "structure": {"cell": {"a": 2.895, "c": 6.972}, "sites": [["Rh", "2g", 0, 0, 0.2975], ["In", "1c", 0.5, 0.5, 0], ["Si", "1d", 0.5, 0.5, 0.5]], "relaxed_in": "r²SCAN", "starting_structure": "a calculated one from the Alexandria database"}, "values": {"mean_charges_e": {"Rh": -0.79, "In": 0.53, "Si": 1.04}, "mean_basin_volumes_Å3": {"Rh": 16.6, "In": 16.1, "Si": 9.2}}, "ground_state": {"method": "r²SCAN", "program": "our DFT code", "energy_above_hull_meV_per_atom": 38, "magnetic_order": "none"}, "notes_on_the_results": {"notes": ["The remaining notes are on the crystal's structure and ground state.", "Another structure of this formula, one from Alexandria in space group Pmmn, lies 21 meV per atom below the crystal."]}, "run_times": {"this_property": ["Our DFT code, r²SCAN single point with Bader charges (4 atoms, 3,584 k-points): 31 s on 4 vCPUs (Intel Xeon)."]}}